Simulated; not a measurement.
{"formula": "Li3NpN3", "space_group": "Pm-3m", "property": "Mössbauer parameters", "of": {"nucleus": "237Np"}, "method": {"name": "r²SCAN", "program": "dft", "known_error": "In our tests its isomer shifts missed 6 measured ones by 6 mm/s on average, of a range of 92."}, "notes": ["The parameters are for atoms at rest. They are calculated with harder PAW data than usual. Velocities are for the γ ray of 59.54 keV.", "The isomer shift is against NpAl₂, from the density at the nucleus by a straight line that is fitted to the measured shifts of 6 sites. So few sites, of which only one is in a metal, make the known error itself unsure. The one of Np(VI) was missed by 16 mm/s when it was left out of the fit.", "The remaining notes are on the crystal's structure and ground state.", "A partly filled 5f shell has several states in r²SCAN, and a calculation can end in one that is up to 0.1 eV per atom above the lowest, with another gap and another ranking of the magnetic orders.", "The ground state's moments on neptunium are the spins alone, without the orbital moments that spin–orbit coupling brings. The real moments on neptunium, and their order, may be quite different, or they may vanish.", "r²SCAN puts the filled 5f levels of neptunium too high and the empty ones too low, so the real gap may be much wider than r²SCAN's.", "With spin–orbit coupling a gap in r²SCAN is usually too narrow, so it needn't be nearer the real one than the gap without.", "r²SCAN can choose the wrong magnetic order, or give one to a crystal that really has none."], "structure": {"cell": {"a": 4.314}, "sites": [["Li", "3c", 0, 0.5, 0.5], ["Np", "1a", 0, 0, 0], ["N", "3d", 0.5, 0, 0]], "relaxed_in": "r²SCAN", "starting_structure": "a guess, made by putting other elements into another crystal's structure, and relaxing or resizing it with learned potentials"}, "values": {"sites": {"Np": {"isomer_shift_mm_per_s": -54, "quadrupole_coupling_mm_per_s": 0}}}, "ground_state": {"method": "r²SCAN", "program": "dft", "energy_above_hull_meV_per_atom": 0, "magnetic_order": "antiferromagnetic"}, "notes_on_the_results": {"notes": ["No hyperfine field is given, since at Np it usually comes mostly from the 5f electrons' orbital moment, which needs spin–orbit coupling."]}, "run_times": {"this_property": ["r²SCAN single point with electric field gradients (14 atoms, 6×6×6 k-mesh, spin-polarised, 800 eV cutoff): 29 s on 4 vCPUs (Intel Xeon)."]}}